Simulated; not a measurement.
{"reaction": "VCl3I → VCl3 + I", "what": "Loss of I from trichloroiodovanadium as a radical, in the gas", "about": "Each species is calculated as one uncharged molecule in vacuum, in its lowest form found, whatever its form in a real solid, liquid or vapour. Molecules are chosen to fill series, and some have never been made.", "series": ["Loss of I from MCl3I as a radical, in the gas", "Loss of X from VCl3X as a radical, in the gas"], "method": {"program": "The DFT code, in Gaussian basis sets, with all electrons and scalar relativity (X2C).", "structures": "Shapes, conformers and spins were searched with the learned potential OrbMol-v2. The lowest few of each spin were then relaxed in PBE0-D3(BJ), which also gave the harmonic vibrations. That used x2c-TZVPPall on C and H, and the energies' basis on other atoms.", "energies": "Single points on those structures, each with a search for lower electronic states, in x2c-TZVPPall (quadruple zeta from K on) with added diffuse functions, and with no counterpoise correction. Open shells are unrestricted, and so is a singlet where that lowers it. Each species has the spin that is lowest in ωB97M-V, which is the main method. ωB97M(2) is a double hybrid. Its second-order term can fail badly for a partly filled d shell, above all in the first row.", "CCSD(T)": "On restricted Hartree–Fock orbitals, in x2c-TZVPPall, plus MP2's change on going to x2c-QZVPPall with added diffuse functions. Hf to Hg instead have cc-pwCVTZ-PP and cc-pwCVQZ-PP, with core potentials. The valence is correlated, with any shells just under it, and the rest is frozen. It isn't extrapolated to a complete basis. Where CCSD(T)'s reference wasn't Hartree–Fock's lowest determinant, both runs of MP2 kept that reference, by maximum overlap. ", "thermal_terms": "An ideal gas at 1 bar, of rigid rotors with PBE0-D3(BJ)'s unscaled harmonic vibrations. The entropy of modes under about 100 cm⁻¹ is damped by Grimme's formula. Only one conformer counts, so entropies and free energies of floppy molecules are rough. All the methods share these terms, and the spin–orbit shift.", "charges_and_bond_orders": "Intrinsic charges and spin populations come from the DFT code's own form of intrinsic atomic orbitals, and bond orders are Wiberg–Mayer indices in similar orbitals.", "spin_orbit_coupling": "Its shift is that of self-consistent two-component PBE0, in a triple-zeta basis with spin–orbit core potentials on heavy atoms. A light degenerate radical has its first-order lowering instead, and a free F, Cl or Br atom has its hydride's shift plus that lowering (an atom's from the DFT code's built-in PBE atom)."}, "check_against_measurements": "On 30 measured transition metals' bond enthalpies (nearly all to F, Cl or methyl, and none of them to Zr or Hf), ωB97M-V is off by a mean of 18 kJ/mol (4.8%), and passes the marks that were set beforehand. Its changes between like molecules are 23% off, and 47 of the 49 clear ones have the right sign. The other methods' mean errors are PBE0-D3(BJ) 3.7%, r²SCAN-D4 6.2%, ωB97M(2) 5.3%, CCSD(T) 3.8% on 25. CCSD(T)'s leaves out 1 case with a free Cu atom or opposed spins, withheld by a rule made after this check showed that such values can be far off.", "check_of_the_search": "Of 139 random reactions that were searched again, with 2.5 times the effort and other random starts, 0 of 263 species and 2 of 32 saddles came out over 4 kJ/mol lower. The largest fall in a barrier was 41 kJ/mol (13%). The reaction enthalpies moved by a mean of 0.1 kJ/mol (0.04%). That leaves out 1 whose repeat hadn't ended.", "doubts": ["Some of these results are doubtful; see the notes after them."], "products_less_reactants": {"enthalpy_at_298_K_kJ_per_mol": {"ωB97M-V": 124.3, "PBE0-D3(BJ)": 159.5, "r²SCAN-D4": 198.7, "ωB97M(2)": 191.5, "CCSD(T)": 169.3}, "agreement": "The 5 values agree on its sign. They span 74 kJ/mol, or 60% of ωB97M-V's.", "its_parts_kJ_per_mol": {"ωB97M-V electronic energy": 156.1, "spin–orbit shift": -29.8, "PBE0-D3(BJ) zero-point energy": -3.5, "heating to 298 K": 1.5}, "PBE0-D3(BJ)_entropy_at_298_K_J_per_mol_K": 132, "ωB97M-V_Gibbs_energy_at_1_bar_kJ_per_mol": {"298 K": 85, "500 K": 58, "700 K": 31}, "D3(BJ)_dispersion's_part_of_PBE0's_value_kJ_per_mol": 12.1}, "the_broken_bond_in_PBE0-D3(BJ)": {"ligand": "I", "distances_Å": {"V–I": 2.487}, "bond_order": 1.15, "relaxed_force_constant_N_per_m": 184, "ligand's_intrinsic_charge_e": -0.19, "ligand's_Bader_charge_e": -0.33, "electronic_energy_to_part_the_unrelaxed_fragments_kJ_per_mol": 219, "their_relaxation_afterwards_kJ_per_mol": {"the rest": -28, "the ligand": 0}}, "ceilings_on_the_rate": {"method": "A rough ceiling, as no path was searched: the equilibrium constant, times the rate at which the two products would rejoin if every collision of hard spheres 5 Å across did so, and at most kT/h. A barrier to rejoining, a change of spin or the need to line up makes the real rate lower, perhaps by powers of ten. It's the forward rate alone, in the high-pressure limit, so a small molecule at a reactor's pressure can be far slower, and a surface far faster. The rates aren't checked against measurements, and an error of 10 kJ/mol changes one 8-fold at 300 °C. The methods share their entropies, whose error can be tenfold too, and isn't in the spread.", "200 °C": {"log10_of_the_rate_per_s": {"ωB97M-V": 2.9, "PBE0-D3(BJ)": -1.0, "r²SCAN-D4": -5.3, "ωB97M(2)": -4.5, "CCSD(T)": -2.1}, "spread_across_methods_in_powers_of_ten": 8.2, "in_ωB97M-V": {"set_by": "the products' parting", "ΔH_kJ_per_mol": 124, "log10_of_the_prefactor_of_exp(−ΔH/RT)_per_s": 16.5}}, "300 °C": {"log10_of_the_rate_per_s": {"ωB97M-V": 5.3, "PBE0-D3(BJ)": 2.1, "r²SCAN-D4": -1.5, "ωB97M(2)": -0.9, "CCSD(T)": 1.2}, "spread_across_methods_in_powers_of_ten": 6.8, "in_ωB97M-V": {"set_by": "the products' parting", "ΔH_kJ_per_mol": 123, "log10_of_the_prefactor_of_exp(−ΔH/RT)_per_s": 16.5}}, "400 °C": {"log10_of_the_rate_per_s": {"ωB97M-V": 6.9, "PBE0-D3(BJ)": 4.2, "r²SCAN-D4": 1.2, "ωB97M(2)": 1.7, "CCSD(T)": 3.4}, "spread_across_methods_in_powers_of_ten": 5.8, "in_ωB97M-V": {"set_by": "the products' parting", "ΔH_kJ_per_mol": 123, "log10_of_the_prefactor_of_exp(−ΔH/RT)_per_s": 16.5}}}, "species": [{"species": "VCl3I", "name": "trichloroiodovanadium", "formula": "Cl3IV", "spin": "doublet", "⟨S²⟩_in_ωB97M-V": 0.767, "starts_relaxed": {"by the learned potential": 16, "by DFT, until clearly higher": 5}, "in_PBE0-D3(BJ)": {"bonds_to_the_centre": [{"ligand": "Cl", "count": 3, "distances_Å": {"V–Cl": 2.126}, "bond_order": 1.04, "relaxed_force_constant_N_per_m": 271, "ligand's_intrinsic_charge_e": -0.3}, {"ligand": "I", "count": 1, "distances_Å": {"V–I": 2.487}, "bond_order": 1.15, "relaxed_force_constant_N_per_m": 184, "ligand's_intrinsic_charge_e": -0.19}], "angles_degrees": {"Cl–V–Cl": [107, 112], "Cl–V–I": [107, 109]}, "centre's_charge_e": {"intrinsic": 1.08, "Bader": 1.77}, "centre's_intrinsic_spin_population": 1.07, "dipole_moment_D": 0.55, "highest_filled_level_eV": -7.76, "orbital_gap_eV": 3.02, "zero_point_energy_kJ_per_mol": 13.2, "entropy_at_298_K_J_per_mol_K": 391, "strongest_harmonic_infrared_bands_[cm⁻¹,km/mol]": [[103, 2], [281, 19], [431, 91], [483, 138], [514, 109]], "atoms_Å": "V 0.000 0.000 0.000; Cl 0.787 -1.718 -0.973; Cl 1.132 1.749 -0.407; Cl -0.088 -0.441 2.078; I -2.303 0.423 -0.838"}}, {"species": "VCl3", "name": "vanadium trichloride", "formula": "Cl3V", "spin": "triplet", "⟨S²⟩_in_ωB97M-V": 2.016, "spins_tried": ["singlet", "triplet"], "electronic_energies_of_other_low_spins_over_this_one_kJ_per_mol": {"broken-symmetry singlet (a mixture of spins, with ⟨S²⟩ = 0.93 in ωB97M-V)": {"ωB97M-V": 37.4, "PBE0-D3(BJ)": 37.2, "r²SCAN-D4": 33.5, "ωB97M(2)": 37.1}}, "starts_relaxed": {"by the learned potential": 22, "by DFT, until clearly higher": 10}, "in_PBE0-D3(BJ)": {"bonds_to_the_centre": [{"ligand": "Cl", "count": 1, "distances_Å": {"V–Cl": 2.143}, "bond_order": 0.99, "relaxed_force_constant_N_per_m": 260, "ligand's_intrinsic_charge_e": -0.38}, {"ligand": "Cl", "count": 2, "distances_Å": {"V–Cl": 2.154}, "bond_order": 0.94, "relaxed_force_constant_N_per_m": 244, "ligand's_intrinsic_charge_e": -0.4}], "angles_degrees": {"Cl–V–Cl": [114, 123]}, "centre's_charge_e": {"intrinsic": 1.19, "Bader": 1.69}, "centre's_intrinsic_spin_population": 2.1, "dipole_moment_D": 0.61, "highest_filled_level_eV": -7.94, "orbital_gap_eV": 3.92, "zero_point_energy_kJ_per_mol": 9.8, "entropy_at_298_K_J_per_mol_K": 342, "strongest_harmonic_infrared_bands_[cm⁻¹,km/mol]": [[457, 253], [515, 155]], "atoms_Å": "V 0.000 0.000 0.000; Cl -0.416 1.037 -1.829; Cl -1.446 -0.212 1.583; Cl 1.902 -0.922 0.418"}}, {"species": "I", "name": "iodine atom", "formula": "I", "smiles": "[I]", "spin": "doublet", "⟨S²⟩_in_ωB97M-V": 0.753}], "notes_on_the_results": {"doubts": ["ωB97M-V's reaction energy is 45 kJ/mol below CCSD(T)'s 201 (both electronic), so the main value is unsure.", "The DFT code warned of VCl3 in CCSD(T) (reference not lowest), so that method's value is less sure."]}, "run_times": ["search over shapes, conformers and spins, with the learned potential OrbMol-v2, 2 runs (4 to 5 atoms): 16 to 22 s each on 4 vCPUs (AMD EPYC).", "PBE0-D3(BJ) relaxations and vibrations, in the DFT code, 3 runs (1 to 5 atoms): 6 to 2,585 s each on 4 vCPUs (AMD EPYC).", "single points in four functionals, with PBE0's charges and bond orders, in the DFT code, 4 runs (1 to 5 atoms): 7 to 295 s each on 4 vCPUs (AMD EPYC).", "PBE0 single points without and with spin–orbit coupling, in the DFT code, 3 runs (1 to 5 atoms): 4 to 133 s each on 4 vCPUs (AMD EPYC).", "CCSD(T) in a triple-zeta basis, and MP2 in a quadruple-zeta one, in the DFT code (5 atoms): 1,061 s on 16 vCPUs (AMD EPYC).", "CCSD(T) in a triple-zeta basis, and MP2 in a quadruple-zeta one, in the DFT code, 2 runs (4 atoms): 138 to 175 s each on 8 vCPUs (AMD EPYC).", "CCSD(T) in a triple-zeta basis, and MP2 in a quadruple-zeta one, in the DFT code (1 atoms): 5 s on 4 vCPUs (AMD EPYC).", "PBE0-D3(BJ) single points of the two unrelaxed fragments, in the DFT code (4 atoms): 16 s on 4 vCPUs (AMD EPYC)."]}